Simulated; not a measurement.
{"material": "amorphous SiO₂/largely crystalline HfO₂ with an oxide layer of 50% Li and 50% Mg", "family": "dipole layers between amorphous silica and largely crystalline hafnia", "design": {"dopant": "Li", "codopant": "Mg", "share": 50}, "added_cations_1e14_per_cm2": {"Li": 3.63, "Mg": 3.63}, "method": "Learned potentials made this structure. NEP89 quenched the two films, and PET-MAD relaxed them, and then, with every mass set to 25 u, melted the middle of the stack at 5000 K, held it at 3200 K for 4.5 ps, cooled it to 1400 K in 9 ps and then to 100 K, and relaxed it. r²SCAN at 500 eV (PAW, Γ point, dipole correction) then relaxed it for up to 12 steps, towards 0.12 eV/Å. Atoms tagged 0 stayed where the potentials put them, and those tagged 2 moved as one body. The undoped stacks' and crystalline oxides' values were calculated beforehand in the DFT code, with the same PAW files. A threshold shift is the vacuum step of a blank, which is the same stack with a layer of HfO₂, less this stack's.", "check_against_measurements": "This method missed its check: for six elements, differences between mean shifts were 0.32 V off, where 0.25 was allowed and predicting no change gives 0.44. That supports a large change's direction, and not its size. The other quantities are unchecked. No measured shift was compared for Li.", "limits": "There is no silicon channel, gate metal or fixed charge, and the layer was put at the interface by hand. The potentials have no explicit long-range electrostatics. PET-MAD's energies favour large dipoles more than r²SCAN's do, so it probably exaggerates differences between layers. The slab's free faces can set its gap. The melt's height is fixed by an assumed volume for each oxide, which the added thickness mostly repeats.", "note": "This is one small glass. Its step scatters from glass to glass by 0.6 to 1.2 V, depending on the layer, so only the mean of many is a prediction. A state's shares are as the DFT code divides it among the atoms, and another division would give other shares.", "zero_of_the_shifts": "The blank only adds HfO₂ to HfO₂, which should shift nothing, yet its vacuum step lies 0.26 ± 0.05 V from that of the stack with no layer, for an unknown cause. So the zero of these shifts is unsure by about that much, and those from the blank were mostly more negative than the measured ones.", "threshold_shift_of_all_cells_V": {"mean": -0.678, "standard_error": 0.085, "cells": 128, "mean_from_the_stack_with_no_layer": -0.414}, "r2SCAN": {"vacuum_step_hafnia_less_silica_eV": -2.55, "slab_gap_eV": 2.501, "highest_filled_state_shares": {"O": 0.94, "Si": 0.05, "Hf": 0.0, "Mg": 0.0, "Li": 0.01}, "lowest_empty_state_shares": {"O": 0.4, "Si": 0.0, "Hf": 0.6, "Mg": 0.0, "Li": 0.0}, "threshold_shift_V": 0.547, "largest_force_left_eV_per_angstrom": 0.117, "dopants": {"Li": {"effective_coordination_number": 2.96, "oxygen_bond_angstrom": 1.965, "share_of_its_oxygens_on_Si": 0.77, "share_of_its_oxygens_on_Hf": 0.38}, "Mg": {"effective_coordination_number": 3.86, "oxygen_bond_angstrom": 1.976, "share_of_its_oxygens_on_Si": 0.85, "share_of_its_oxygens_on_Hf": 0.31}}, "Si_O_Si_bridges": 40, "oxygens_on_one_Si": 16, "O_O_bonds": 0}, "structure_from_the_learned_potentials": {"cell_angstrom": [10.5, 10.5, 28.0], "elements": "O O Si O Si Si Si O O O O Si O O O O O O O Si O Si O Si O Si Si O O Si O Si O O O O O Si O O Si O Si Si O O Si O O O O Si Si O O O Si O Si O O O O O O O O Si O Si Si O Hf O O Hf O Hf O O Hf O Hf O O O O O Hf Hf O O Hf O O O O Hf O O Hf O O O O O O O Hf Hf O O O O Hf O Hf O Hf Hf O O Hf Hf Hf O O Hf O O Hf O Hf O O O O Hf O Hf O O O O Mg O Mg O Li O Li O Li Li O Mg O Mg", "tags": "01110001101101101001010101101101101111000100010111111011000110001001110122111111122221211221121121211211112212212122222112221121222221112211212111111111111111", "positions_angstrom": [[1.367, 3.552, 9.075], [10.244, 4.692, 10.817], [6.917, 4.829, 9.628], [5.58, 6.66, 13.029], [2.68, 0.043, 7.28], [1.785, 3.06, 7.579], [7.221, 2.867, 5.964], [2.984, 9.512, 14.081], [9.126, 9.361, 11.085], [1.906, 1.447, 7.512], [6.808, 8.365, 11.36], [1.13, 7.007, 13.072], [5.672, 4.278, 8.667], [3.735, 3.686, 16.984], [8.196, 6.199, 12.143], [3.459, 10.0, 8.626], [2.782, 8.9, 16.902], [0.466, 3.497, 6.654], [2.461, 7.602, 8.605], [1.07, 1.077, 12.175], [6.526, 1.433, 5.562], [4.234, 6.525, 13.941], [8.234, 2.994, 7.316], [7.571, 9.646, 10.688], [9.153, 5.465, 6.586], [6.679, 6.787, 11.774], [6.295, 1.438, 12.572], [6.089, 9.77, 6.796], [7.136, 0.573, 11.387], [3.6, 9.016, 15.452], [8.081, 5.749, 8.904], [0.183, 8.987, 10.918], [1.181, 10.042, 11.631], [5.876, 3.805, 6.177], [2.66, 1.213, 12.513], [0.17, 5.674, 13.158], [6.103, 5.916, 10.574], [1.02, 3.657, 10.651], [10.291, 7.312, 7.899], [7.688, 7.738, 7.374], [4.943, 3.433, 7.487], [7.248, 2.157, 13.814], [8.811, 6.591, 7.707], [9.366, 3.856, 6.434], [3.839, 0.305, 6.132], [3.778, 8.55, 10.746], [5.399, 0.698, 6.529], [2.252, 4.049, 11.573], [9.084, 3.794, 13.009], [8.142, 4.491, 15.346], [2.78, 6.672, 13.214], [9.439, 5.121, 12.15], [8.382, 3.235, 14.349], [5.242, 8.067, 8.586], [7.575, 3.66, 10.425], [0.537, 2.134, 11.101], [3.756, 8.474, 9.158], [8.5, 3.417, 5.044], [6.584, 8.789, 7.964], [5.448, 0.416, 13.459], [0.7, 7.959, 14.247], [1.533, 9.385, 6.983], [3.312, 3.668, 7.277], [7.314, 9.8, 9.013], [1.087, 0.463, 15.608], [0.505, 9.265, 9.376], [5.182, 1.82, 7.719], [10.166, 0.868, 14.931], [5.386, 2.474, 11.783], [3.272, 3.994, 15.415], [1.046, 8.33, 8.162], [0.708, 7.599, 11.582], [8.436, 9.623, 21.422], [4.938, 0.558, 22.949], [6.609, 4.04, 17.408], [1.395, 0.161, 17.63], [1.564, 9.33, 19.253], [4.983, 5.34, 17.653], [6.766, 1.257, 17.202], [4.828, 9.315, 19.177], [10.16, 2.721, 18.86], [10.183, 5.491, 21.14], [1.431, 4.372, 21.426], [3.186, 0.235, 21.137], [3.184, 5.482, 21.131], [10.137, 1.252, 17.483], [10.186, 0.24, 21.129], [8.982, 10.304, 15.427], [1.222, 5.387, 17.448], [6.686, 6.958, 22.522], [1.434, 0.557, 22.95], [4.307, 5.177, 14.886], [5.105, 0.167, 17.714], [1.431, 2.999, 22.9], [3.246, 1.047, 17.484], [6.606, 6.548, 17.088], [4.931, 3.0, 22.904], [8.328, 5.177, 17.303], [3.183, 2.956, 20.944], [6.777, 9.211, 17.302], [6.754, 2.695, 18.87], [8.433, 5.811, 22.956], [8.42, 9.301, 19.291], [1.564, 4.122, 19.086], [1.304, 6.801, 19.013], [1.45, 1.626, 19.108], [10.184, 8.214, 20.943], [6.685, 8.212, 20.939], [6.718, 7.873, 18.818], [10.185, 6.961, 22.528], [4.935, 5.809, 22.945], [4.951, 6.834, 19.053], [10.186, 2.964, 20.942], [8.4, 1.531, 19.143], [3.186, 6.956, 22.518], [3.185, 8.208, 20.935], [10.186, 1.707, 22.524], [6.687, 0.239, 21.132], [6.686, 1.705, 22.527], [3.225, 2.654, 18.83], [10.469, 0.916, 13.34], [8.436, 0.557, 22.95], [1.435, 9.622, 21.421], [3.185, 1.705, 22.528], [10.094, 7.859, 18.864], [4.838, 4.151, 19.298], [8.434, 8.252, 22.895], [3.092, 7.84, 18.796], [4.934, 8.25, 22.893], [8.437, 2.999, 22.897], [4.934, 4.367, 21.425], [6.686, 5.487, 21.134], [8.435, 4.374, 21.427], [4.45, 7.647, 15.151], [3.136, 6.245, 17.415], [10.122, 6.644, 16.946], [1.437, 8.251, 22.894], [4.936, 9.621, 21.421], [5.022, 1.628, 19.149], [8.468, 0.085, 17.639], [1.437, 5.81, 22.951], [10.202, 9.237, 17.434], [6.68, 2.96, 20.946], [8.41, 4.087, 19.241], [10.173, 8.428, 15.679], [3.477, 2.797, 14.403], [3.613, 2.981, 12.307], [1.764, 4.575, 15.6], [6.528, 2.243, 10.138], [9.553, 2.384, 15.136], [0.349, 4.229, 14.414], [8.408, 6.728, 18.879], [6.633, 0.603, 15.011], [6.221, 7.965, 15.889], [4.725, 10.165, 15.791], [3.141, 9.653, 12.113], [10.102, 4.09, 17.371], [3.684, 0.88, 14.265]]}, "structure_after_r2SCAN": {"cell_angstrom": [10.5, 10.5, 28.0], "elements": "O O Si O Si Si Si O O O O Si O O O O O O O Si O Si O Si O Si Si O O Si O Si O O O O O Si O O Si O Si Si O O Si O O O O Si Si O O O Si O Si O O O O O O O O Si O Si Si O Hf O O Hf O Hf O O Hf O Hf O O O O O Hf Hf O O Hf O O O O Hf O O Hf O O O O O O O Hf Hf O O O O Hf O Hf O Hf Hf O O Hf Hf Hf O O Hf O O Hf O Hf O O O O Hf O Hf O O O O Mg O Mg O Li O Li O Li Li O Mg O Mg", "tags": "01110001101101101001010101101101101111000100010111111011000110001001110122111111122221211221121121211211112212212122222112221121222221112211212111111111111111", "positions_angstrom": [[1.367, 3.552, 9.075], [10.15, 4.782, 10.71], [6.884, 4.892, 9.637], [5.523, 6.692, 13.0], [2.68, 0.043, 7.28], [1.785, 3.06, 7.579], [7.221, 2.867, 5.964], [2.817, 9.614, 13.914], [9.093, 9.429, 11.086], [1.906, 1.447, 7.512], [6.764, 8.439, 11.378], [1.067, 7.017, 13.038], [5.672, 4.278, 8.667], [3.543, 3.749, 16.834], [8.116, 6.266, 12.113], [3.459, 10.0, 8.626], [2.665, 9.013, 16.746], [0.466, 3.497, 6.654], [2.461, 7.602, 8.605], [0.939, 1.16, 12.071], [6.526, 1.433, 5.562], [4.157, 6.612, 13.884], [8.234, 2.994, 7.316], [7.54, 9.696, 10.674], [9.153, 5.465, 6.586], [6.607, 6.854, 11.737], [6.13, 1.521, 12.384], [6.089, 9.77, 6.796], [7.066, 0.633, 11.312], [3.448, 9.142, 15.279], [8.081, 5.749, 8.904], [0.147, 9.04, 10.907], [1.139, 10.128, 11.567], [5.876, 3.805, 6.177], [2.513, 1.37, 12.42], [0.064, 5.718, 13.067], [6.038, 6.01, 10.514], [0.913, 3.733, 10.606], [10.291, 7.312, 7.899], [7.688, 7.738, 7.374], [4.943, 3.433, 7.487], [7.03, 2.255, 13.644], [8.811, 6.591, 7.707], [9.366, 3.856, 6.434], [3.839, 0.305, 6.132], [3.768, 8.571, 10.745], [5.399, 0.698, 6.529], [2.098, 4.147, 11.572], [9.031, 3.823, 12.919], [7.924, 4.558, 15.162], [2.712, 6.655, 13.162], [9.334, 5.163, 12.052], [8.198, 3.292, 14.194], [5.242, 8.067, 8.586], [7.531, 3.772, 10.512], [0.383, 2.22, 11.018], [3.756, 8.474, 9.158], [8.5, 3.417, 5.044], [6.584, 8.789, 7.964], [5.192, 0.521, 13.217], [0.687, 7.923, 14.27], [1.533, 9.385, 6.983], [3.312, 3.668, 7.277], [7.314, 9.8, 9.013], [0.936, 0.599, 15.45], [0.505, 9.265, 9.376], [5.182, 1.82, 7.719], [9.987, 0.925, 14.781], [5.256, 2.529, 11.522], [3.136, 4.097, 15.274], [1.046, 8.33, 8.162], [0.661, 7.665, 11.58], [8.234, 9.707, 21.218], [4.736, 0.642, 22.745], [6.401, 4.132, 17.208], [1.206, 0.251, 17.466], [1.373, 9.411, 19.07], [4.791, 5.443, 17.412], [6.558, 1.348, 17.016], [4.651, 9.396, 19.002], [9.959, 2.803, 18.656], [9.982, 5.575, 20.936], [1.23, 4.456, 21.222], [2.984, 0.319, 20.934], [2.982, 5.566, 20.927], [9.941, 1.317, 17.312], [9.984, 0.324, 20.926], [8.843, 10.31, 15.242], [1.008, 5.472, 17.239], [6.484, 7.042, 22.318], [1.232, 0.641, 22.746], [4.216, 5.323, 14.936], [4.898, 0.256, 17.549], [1.23, 3.083, 22.696], [3.05, 1.143, 17.318], [6.439, 6.644, 16.88], [4.729, 3.084, 22.7], [8.132, 5.256, 17.099], [2.982, 3.04, 20.74], [6.572, 9.302, 17.097], [6.541, 2.788, 18.663], [8.231, 5.895, 22.752], [8.218, 9.391, 19.087], [1.352, 4.215, 18.887], [1.09, 6.882, 18.804], [1.246, 1.717, 18.929], [9.983, 8.298, 20.739], [6.483, 8.296, 20.735], [6.516, 7.956, 18.611], [9.984, 7.045, 22.324], [4.733, 5.893, 22.741], [4.757, 6.919, 18.828], [9.984, 3.048, 20.738], [8.19, 1.617, 18.944], [2.984, 7.04, 22.315], [2.983, 8.292, 20.731], [9.985, 1.791, 22.32], [6.485, 0.323, 20.928], [6.484, 1.789, 22.324], [3.03, 2.746, 18.646], [10.302, 0.992, 13.2], [8.234, 0.641, 22.746], [1.233, 9.706, 21.217], [2.984, 1.789, 22.324], [9.881, 7.929, 18.671], [4.644, 4.246, 19.094], [8.233, 8.336, 22.692], [2.89, 7.908, 18.599], [4.732, 8.334, 22.689], [8.235, 3.083, 22.694], [4.733, 4.452, 21.221], [6.484, 5.571, 20.93], [8.234, 4.458, 21.224], [4.359, 7.803, 15.016], [2.919, 6.331, 17.226], [9.881, 6.714, 16.767], [1.236, 8.335, 22.69], [4.735, 9.706, 21.218], [4.826, 1.709, 18.974], [8.268, 0.171, 17.444], [1.235, 5.894, 22.748], [10.028, 9.31, 17.252], [6.478, 3.044, 20.743], [8.21, 4.169, 19.036], [9.962, 8.48, 15.502], [3.449, 2.954, 14.236], [3.522, 3.078, 12.149], [1.611, 4.63, 15.407], [6.539, 2.353, 9.986], [9.301, 2.398, 15.021], [0.268, 4.161, 14.147], [8.196, 6.808, 18.716], [6.275, 0.738, 14.845], [6.149, 8.06, 15.669], [4.53, 10.35, 15.595], [3.174, 9.851, 11.978], [9.907, 4.16, 17.163], [3.463, 1.014, 14.154]]}, "run_times": ["melt and quench of 2 cells with the learned potential PET-MAD, 64 runs (158 atoms): 2,810 to 4,881 s each on 4 vCPUs (AMD EPYC, Intel Xeon).", "r²SCAN relaxation, 128 runs (158 atoms): 86 to 916 s each on 16 vCPUs (AMD EPYC, Intel Xeon).", "HSE06 single point, 4 runs (158 atoms): 367 to 1,049 s each on 16 vCPUs (AMD EPYC, Intel Xeon)."]}